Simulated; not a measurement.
{"material": "amorphous Zr₆₉Al₁₉Hf₆Y₆ oxide", "family": "amorphous high-κ oxides", "design": {"base": "Zr", "second": "Hf", "second_percent": 6, "third": "Al", "third_percent": 19, "fourth": "Y", "fourth_percent": 6, "nitrogen": 0}, "nominal_atomic_percent": {"Al": 6.61, "Hf": 2.09, "O": 65.22, "Y": 2.09, "Zr": 24.0}, "method": "One cell of this glass, which learned potentials quenched from the melt and DFT then relaxed. One cell's values scatter about the glass's. Springs kept the hot anions from pairing. So fast a quench leaves more disorder than a real glass has, and the composition may really crystallise or unmix. VASP then calculated the cells in r²SCAN+rVV10 at one k-point, without spin. A cell counts as relaxed if no force is over 0.15 eV/Å. A learned potential proposes how the ions follow a strain or a field, and directions in which it slides are pinned. That can leave one cell's modulus a fifth too high. The moduli are Voigt's averages, an upper bound. Neighbours are counted within 1.32 times the cation's usual distance to its three nearest anions, and their means are over the cations. The mean bond length averages each kind of bond's median. The formation energy is from the elements' crystals and molecules, whose runs had their own cutoff and k-meshes, with no correction. The electrons' responses are plain r²SCAN's. The spectrum is of independent electrons on a finer mesh, with the empty bands raised by HSE06's shift. Tauc's line is fitted where α is 30,000 to 200,000 per cm, and no gap is given where it ends well below the cells' lowest transitions. The index is at 633 nm, from ε∞ in a finite field, with that spectrum's dispersion.", "check_against_measurements": {"summary": "Against measurements on dense films and bulk glasses of oxides and oxynitrides, this method's mean error, and its root-mean-square error in a change, were: density 1% low and 5% (45 cases); Young's modulus 18% low and 21% (29 cases); index 1% high and 3% (34 cases); dielectric constant κ 3% low and 37% (76 cases); Tauc gap 13% low and 23% (31 cases, and 1 with no value). Over amorphous materials of all sorts, they were 1% high and 2% for 50 bond lengths, and 1% high and 13% for 53 coordination numbers. No formation energy or thermal conductivity was compared.", "properties": {"density": {"bar": "met", "least_change_taken_as_resolved": "12%"}, "Young's modulus": {"bar": "missed, with an error in a change of 21% (23% among films), against a bar of 11% and 64% for predicting no change", "least_change_taken_as_resolved": "26%"}, "refractive index": {"bar": "missed, with an error in a change of 4.1% among films, against a bar of 3.5% and 19% for predicting no change", "least_change_taken_as_resolved": "7%"}, "dielectric constant κ": {"bar": "missed, with an error in a change of 37% (45% among films), against a bar of 15% and 90% for predicting no change", "least_change_taken_as_resolved": "57%"}, "Tauc gap": {"bar": "missed, with an error in a change of 23%, against a bar of 9% and 39% for predicting no change", "least_change_taken_as_resolved": "26%"}, "mean bond length": {"bar": "missed, with an error in a change of 2.7% among films, against a bar of 2% and 22% for predicting no change", "least_change_taken_as_resolved": "4%"}, "mean coordination number": {"bar": "missed, with an error in a change of 13% (15% among films), against a bar of 10% and 69% for predicting no change", "least_change_taken_as_resolved": "17%"}}}, "known_limit": "In the comparison with measurements, five of nine films with much La or Zr had a calculated κ of 1.6 to 1.8 times the measured one, though two of LaLuO₃ had a third too little. So a rise in κ that comes from adding either may not be real.", "atoms_in_the_cell": {"Al": 7, "Hf": 2, "O": 67, "Y": 3, "Zr": 24}, "density_g_per_cm3": 5.197, "youngs_modulus_gpa": 130.249, "mean_coordination": 6.056, "mean_bond_length_angstrom": 2.089, "formation_energy_ev_per_atom": -3.604, "static_dielectric_constant": 20.999, "refractive_index": 2.066, "tauc_gap_ev": 5.329, "bulk_modulus_gpa": 117.669, "shear_modulus_gpa": 49.505, "electronic_dielectric_constant": 4.135, "hse06_gap_between_levels_at_gamma_ev": 5.115, "failures": [], "structure_from_the_learned_potential": {"cubic_cell_side_angstrom": 10.925, "positions_angstrom": {"Al": [[8.013, 10.466, 9.293], [8.502, 8.897, 0.997], [2.925, 3.303, 8.834], [5.692, 1.338, 7.721], [8.183, 4.332, 8.035], [5.466, 3.486, 9.82], [2.581, 1.293, 10.654]], "Hf": [[4.767, 2.402, 1.776], [2.54, 4.679, 3.447]], "O": [[0.99, 10.519, 2.522], [5.671, 0.391, 1.518], [3.83, 6.323, 7.049], [0.748, 10.339, 8.265], [3.005, 3.709, 7.071], [1.914, 6.128, 2.145], [1.276, 3.72, 2.058], [4.785, 0.188, 6.796], [6.11, 2.892, 0.406], [9.065, 7.607, 6.228], [0.86, 8.367, 6.057], [8.433, 1.252, 1.507], [3.51, 8.969, 6.196], [1.38, 5.597, 4.945], [3.731, 0.072, 9.97], [9.219, 0.66, 9.966], [8.291, 4.196, 3.512], [5.985, 2.246, 3.371], [10.172, 9.335, 0.646], [4.556, 8.673, 0.701], [1.985, 1.773, 8.916], [0.077, 5.225, 7.05], [10.626, 3.435, 4.69], [9.58, 0.465, 7.301], [3.328, 3.055, 10.66], [3.729, 6.233, 4.102], [1.725, 8.35, 1.173], [1.692, 4.591, 9.31], [7.127, 3.468, 9.175], [8.308, 1.55, 4.513], [2.406, 2.959, 4.489], [7.903, 6.772, 3.931], [6.537, 0.43, 8.997], [5.694, 4.749, 5.082], [6.007, 6.108, 2.268], [3.663, 0.255, 4.003], [4.592, 4.863, 9.12], [10.67, 1.562, 3.055], [2.86, 8.479, 8.95], [8.483, 4.093, 6.282], [8.763, 5.932, 8.66], [3.0, 1.349, 1.542], [0.306, 2.253, 6.941], [6.166, 2.621, 6.592], [10.444, 2.44, 0.525], [8.436, 9.113, 8.27], [1.051, 0.369, 5.097], [6.49, 7.948, 5.787], [6.799, 10.31, 4.63], [10.222, 5.555, 2.768], [8.087, 9.584, 2.569], [9.591, 3.261, 8.975], [9.719, 10.015, 5.204], [6.636, 5.479, 7.5], [0.353, 5.974, 0.059], [3.915, 4.154, 2.104], [8.824, 7.187, 1.096], [10.905, 7.769, 8.715], [4.92, 8.428, 3.537], [10.222, 8.123, 3.465], [4.65, 2.487, 8.582], [2.269, 8.276, 3.807], [1.003, 0.388, 10.737], [8.656, 4.184, 0.936], [5.84, 7.921, 8.882], [7.416, 9.598, 10.754], [3.474, 6.356, 0.106]], "Y": [[1.087, 9.084, 10.161], [9.742, 5.605, 5.051], [2.971, 10.418, 7.839]], "Zr": [[3.415, 7.666, 2.041], [10.812, 1.424, 8.76], [0.665, 9.408, 4.203], [7.185, 3.231, 4.917], [10.757, 5.805, 8.96], [8.399, 2.614, 10.668], [4.964, 4.41, 6.999], [7.927, 5.694, 2.096], [2.031, 1.215, 3.387], [10.458, 0.47, 1.24], [10.199, 3.466, 2.399], [4.139, 6.963, 9.104], [10.149, 1.318, 5.424], [7.207, 0.567, 2.947], [2.189, 4.842, 0.387], [0.046, 7.172, 1.744], [2.557, 7.255, 5.641], [8.22, 8.733, 4.554], [1.205, 3.819, 6.13], [10.235, 9.235, 7.218], [5.756, 6.65, 4.199], [4.805, 9.946, 5.005], [7.37, 7.355, 7.625], [5.393, 10.183, 10.831]]}}, "structure_relaxed_by_dft": {"cubic_cell_side_angstrom": 10.919, "positions_angstrom": {"Al": [[8.01, 10.473, 9.282], [8.503, 8.892, 0.985], [2.94, 3.315, 8.84], [5.682, 1.333, 7.706], [8.176, 4.348, 8.017], [5.474, 3.478, 9.806], [2.579, 1.278, 10.644]], "Hf": [[4.762, 2.394, 1.741], [2.545, 4.666, 3.459]], "O": [[1.006, 10.508, 2.522], [5.663, 0.398, 1.475], [3.83, 6.324, 7.055], [0.746, 10.342, 8.274], [2.999, 3.724, 7.078], [1.914, 6.11, 2.16], [1.272, 3.701, 2.078], [4.78, 0.179, 6.783], [6.13, 2.902, 0.398], [9.053, 7.62, 6.219], [0.856, 8.362, 6.067], [8.442, 1.298, 1.522], [3.503, 8.956, 6.175], [1.371, 5.58, 4.946], [3.716, 0.06, 9.943], [9.201, 0.683, 9.958], [8.296, 4.181, 3.501], [5.976, 2.262, 3.343], [10.165, 9.349, 0.636], [4.557, 8.655, 0.691], [1.974, 1.802, 8.93], [0.077, 5.226, 7.059], [10.616, 3.428, 4.691], [9.566, 0.452, 7.306], [3.354, 3.036, 10.664], [3.727, 6.214, 4.125], [1.723, 8.335, 1.174], [1.711, 4.598, 9.321], [7.128, 3.465, 9.148], [8.291, 1.547, 4.506], [2.405, 2.952, 4.509], [7.898, 6.762, 3.934], [6.524, 0.426, 8.981], [5.678, 4.736, 5.076], [5.994, 6.111, 2.276], [3.686, 0.258, 3.991], [4.583, 4.848, 9.117], [10.655, 1.539, 3.08], [2.857, 8.466, 8.929], [8.471, 4.104, 6.267], [8.749, 5.953, 8.631], [2.986, 1.346, 1.535], [0.294, 2.243, 6.936], [6.162, 2.608, 6.575], [10.457, 2.44, 0.519], [8.433, 9.108, 8.276], [1.073, 0.361, 5.106], [6.478, 7.966, 5.775], [6.806, 10.303, 4.604], [10.217, 5.55, 2.78], [8.093, 9.594, 2.549], [9.602, 3.321, 8.98], [9.719, 10.024, 5.193], [6.62, 5.492, 7.491], [0.353, 5.96, 0.076], [3.903, 4.146, 2.095], [8.823, 7.185, 1.094], [10.893, 7.76, 8.728], [4.906, 8.413, 3.528], [10.205, 8.125, 3.462], [4.651, 2.482, 8.57], [2.253, 8.249, 3.807], [1.003, 0.383, 10.735], [8.668, 4.196, 0.939], [5.83, 7.941, 8.889], [7.418, 9.602, 10.741], [3.463, 6.346, 0.119]], "Y": [[1.096, 9.076, 10.161], [9.741, 5.616, 5.057], [2.948, 10.392, 7.794]], "Zr": [[3.42, 7.647, 2.036], [10.808, 1.42, 8.759], [0.671, 9.402, 4.203], [7.167, 3.227, 4.899], [10.739, 5.778, 8.978], [8.404, 2.64, 10.659], [4.961, 4.405, 6.989], [7.919, 5.694, 2.101], [2.045, 1.209, 3.395], [10.457, 0.473, 1.246], [10.18, 3.453, 2.42], [4.136, 6.955, 9.117], [10.134, 1.311, 5.406], [7.193, 0.575, 2.921], [2.188, 4.816, 0.414], [0.053, 7.154, 1.753], [2.545, 7.232, 5.645], [8.231, 8.738, 4.534], [1.199, 3.808, 6.141], [10.229, 9.22, 7.225], [5.753, 6.651, 4.212], [4.82, 9.929, 5.003], [7.361, 7.369, 7.623], [5.386, 10.158, 10.785]]}}, "run_times": ["melt and quench on the learned potential PET-MAD-S 1.6 (with VASP's single points, to correct its pressure), 6 runs (98 to 103 atoms): 5,098 to 7,643 s each on 4 vCPUs (AMD EPYC).", "r²SCAN+rVV10 relaxation in VASP, 6 runs (98 to 103 atoms): 388 to 846 s each on 16 vCPUs (AMD EPYC, Intel Xeon).", "r²SCAN response to a field in VASP, 4 runs (98 to 103 atoms): 868 to 2,464 s each on 16 vCPUs (AMD EPYC, Intel Xeon).", "r²SCAN+rVV10 force constants in VASP, 4 runs (98 to 103 atoms): 522 to 696 s each on 16 vCPUs (AMD EPYC, Intel Xeon).", "r²SCAN+rVV10 elastic constants in VASP, 6 runs (98 to 103 atoms): 728 to 1,313 s each on 16 vCPUs (AMD EPYC).", "HSE06 levels in VASP, 4 runs (98 to 103 atoms): 269 to 297 s each on 16 vCPUs (AMD EPYC, Intel Xeon).", "r²SCAN optical spectrum in VASP, 4 runs (98 to 103 atoms): 534 to 824 s each on 16 vCPUs (AMD EPYC, Intel Xeon)."]}